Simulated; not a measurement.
{"material": "amorphous Zr₀.₇Si₀.₃O₂ on Si", "family": "amorphous oxides melted in DFT on cubic channels", "design": {"channel": "Si", "host": "Zr", "guest": "Si", "share": 0.3, "nitrogen": 0}, "what": "one periodic stack of amorphous Zr₀.₇Si₀.₃O₂ and Si(001), with two interfaces", "formula": "Zr28O96Si100", "method": "A stack is periodic, with two abrupt interfaces on Si(001), and has no native oxide, interlayer, hydrogen or fixed charge. The insulator has just enough extra anions to take the electrons of the faces' cut bonds. The insulator was first melted and quenched between the faces by the learned potential PET-MAD. It was melted again by Langevin dynamics in r²SCAN (420 eV, Γ point, steps of 3 fs, every mass set to 25 u), for 3.6 ps at 4500 K, and cooled over 8.1 ps. The channel was held as the potential had left it, and its outer three planes were freed below 1100 K. Then r²SCAN relaxed it for up to about eight steps at one k-point, with the channel's inner planes held, and lined up the two sides by the potentials at their atoms. The insulator's edges are medians over 6 cells of the glass alone, which PET-MAD quenched and r²SCAN relaxed. They are from PBE0 with 1/ε∞ of exact exchange, in one snapshot of PET-MAD's zero-point and 300 K vibrations. The channel's edges are HSE06's at r²SCAN's lattice, with the valence edge raised as spin–orbit coupling raises r²SCAN's. The code is our DFT code, but for the channel's lattice and spin–orbit shift and the glass's ε∞, which are VASP's.", "check_against_measurements": {"summary": "This method failed its check, on eight pairs whose measured values were already known, all by internal photoemission in one group. The insulator's conduction edge over the channel's valence edge was 0.46 eV off about its mean miss (root mean square), where 0.35 was asked. The same stacks gave about 0.6 without the DFT melt, and one value for every pair would give 0.22. The edge lay 0.4 eV too low on silicon, on average, with ZrO₂'s 0.9 eV too low, and 0.4 eV too high on Ge and GaAs. Barriers for holes weren't scored. The channel's gap, which the barrier for electrons subtracts, is unchecked, as are the density, the permittivity and the bonds.", "properties": {}}, "caveats": ["The channel's faces keep much of the shape that the potential gave them. In trials, about three quarters of silicon's bonds to the insulator outlasted the DFT melt, and a third of Ge's and GaAs's. A silica-rich glass may melt only in part, as half or more of a silica layer's bonds outlasted it too.", "A stack has a gap if r²SCAN gives it over 0.3 eV at its one k-point. The others are averaged in, and the mean is unsound if they are the majority.", "By our own rule, a cell is partly crystallised if its cations' strongest Bragg peak is over half a perfect crystal's. Glassy ones have 0.15 to 0.4 of it, and some lie between.", "The hybrid's gaps of these glasses can miss those of real films by about 2 eV either way. Silica's is 9.9 eV against a measured 8.9 (Afanas'ev and Stesmans, 2000)."], "against_photoemission": "This very pair wasn't compared. In the check's ZrO₂ on Si, the insulator's conduction edge over the channel's valence edge is 0.56 eV below the median of 3 series of measurements (whose values span 1.0 eV), and the barrier for holes is 0.21 eV above the median of 3 series of measurements (whose values span 0.6 eV). This design may miss by another amount.", "this_stack": {"electron_barrier_ev": 1.734, "hole_barrier_ev": 3.374, "r2scan_gap_at_one_k_point_ev": 1.051}, "mean_of_all_stacks": {"electron_barrier_ev": 1.53, "hole_barrier_ev": 3.577, "percent_with_a_gap": 100.0}, "partly_crystallised": false, "strongest_bragg_peak_of_the_cations": 0.207, "mean_atom_of_the_channel_faces": {"bonds_to_insulator_anions": 2.062, "bonds_to_insulator_cations": 0.0, "bonds_along_the_face": 0.0, "share_with_under_four_bonds": 0.0}, "largest_force_left_ev_angstrom": 0.061, "without_the_dft_melt": {"electron_barrier_ev": null, "hole_barrier_ev": null, "why_null": "On silicon, melts by this potential put the conduction edges of Al₂O₃, AlN and ZrO₂ 0.9 to 1.7 eV below those from internal photoemission, so such melts' barriers are left null where the cations are mostly Al or mostly Zr."}, "share_of_face_bonds_that_outlasted_the_dft_melt": 0.81, "share_of_insulator_bonds_that_outlasted_it": 0.19, "oxygen_oxygen_bonds": 0, "structure_from_learned_potential": {"lattice_angstrom": [[10.88, 0.0, 0.0], [0.0, 10.88, 0.0], [0.0, 0.0, 31.013]], "sites_fractional": [["Si", 0.9734, 0.9765, 0.4376], ["Si", 0.2797, 0.2844, 0.4396], ["Si", 0.9953, 0.4938, 0.4281], ["Si", 0.1945, 0.6996, 0.4426], ["Si", 0.5082, 0.0028, 0.4378], ["Si", 0.7922, 0.2943, 0.4451], ["Si", 0.4849, 0.4949, 0.4408], ["Si", 0.7727, 0.7675, 0.4399], ["Si", 0.1313, 0.369, 0.3916], ["Si", 0.3743, 0.1263, 0.3969], ["Si", 0.1183, 0.8649, 0.3974], ["Si", 0.365, 0.6265, 0.3981], ["Si", 0.6317, 0.381, 0.3997], ["Si", 0.8712, 0.1311, 0.3982], ["Si", 0.6264, 0.8713, 0.3954], ["Si", 0.8696, 0.6287, 0.3915], ["Si", 0.9996, 0.2443, 0.351], ["Si", 0.247, 0.9976, 0.3537], ["Si", 0.9995, 0.7498, 0.3495], ["Si", 0.2523, 0.5012, 0.3501], ["Si", 0.504, 0.2519, 0.3534], ["Si", 0.7487, 0.003, 0.3522], ["Si", 0.4961, 0.7483, 0.3528], ["Si", 0.7453, 0.5001, 0.3506], ["Si", 0.125, 0.125, 0.307], ["Si", 0.375, 0.375, 0.307], ["Si", 0.125, 0.625, 0.307], ["Si", 0.375, 0.875, 0.307], ["Si", 0.625, 0.125, 0.307], ["Si", 0.875, 0.375, 0.307], ["Si", 0.625, 0.625, 0.307], ["Si", 0.875, 0.875, 0.307], ["Si", 0.0, 0.0, 0.2631], ["Si", 0.25, 0.25, 0.2631], ["Si", 0.0, 0.5, 0.2631], ["Si", 0.25, 0.75, 0.2631], ["Si", 0.5, 0.0, 0.2631], ["Si", 0.75, 0.25, 0.2631], ["Si", 0.5, 0.5, 0.2631], ["Si", 0.75, 0.75, 0.2631], ["Si", 0.125, 0.375, 0.2193], ["Si", 0.375, 0.125, 0.2193], ["Si", 0.125, 0.875, 0.2193], ["Si", 0.375, 0.625, 0.2193], ["Si", 0.625, 0.375, 0.2193], ["Si", 0.875, 0.125, 0.2193], ["Si", 0.625, 0.875, 0.2193], ["Si", 0.875, 0.625, 0.2193], ["Si", 0.0, 0.25, 0.1754], ["Si", 0.25, 0.0, 0.1754], ["Si", 0.0, 0.75, 0.1754], ["Si", 0.25, 0.5, 0.1754], ["Si", 0.5, 0.25, 0.1754], ["Si", 0.75, 0.0, 0.1754], ["Si", 0.5, 0.75, 0.1754], ["Si", 0.75, 0.5, 0.1754], ["Si", 0.125, 0.125, 0.1316], ["Si", 0.375, 0.375, 0.1316], ["Si", 0.125, 0.625, 0.1316], ["Si", 0.375, 0.875, 0.1316], ["Si", 0.625, 0.125, 0.1316], ["Si", 0.875, 0.375, 0.1316], ["Si", 0.625, 0.625, 0.1316], ["Si", 0.875, 0.875, 0.1316], ["Si", 0.0001, 0.0006, 0.0859], ["Si", 0.2543, 0.2453, 0.0895], ["Si", 0.0004, 0.4982, 0.0887], ["Si", 0.249, 0.7542, 0.0876], ["Si", 0.5015, 0.0017, 0.086], ["Si", 0.7523, 0.2461, 0.0855], ["Si", 0.5013, 0.5, 0.0888], ["Si", 0.7524, 0.7494, 0.0874], ["Si", 0.1247, 0.3672, 0.0488], ["Si", 0.3799, 0.1319, 0.0422], ["Si", 0.1268, 0.8743, 0.0413], ["Si", 0.3803, 0.6332, 0.0466], ["Si", 0.622, 0.3721, 0.0443], ["Si", 0.8811, 0.1276, 0.039], ["Si", 0.6306, 0.8786, 0.043], ["Si", 0.8815, 0.6224, 0.0441], ["Si", 0.0317, 0.237, 0.9968], ["Si", 0.2356, 0.0237, 0.0013], ["Si", 0.9836, 0.7628, 0.9981], ["Si", 0.2606, 0.4894, 0.0117], ["Si", 0.4697, 0.2904, 0.9967], ["Si", 0.7785, 0.975, 0.998], ["Si", 0.529, 0.7289, 0.0019], ["Si", 0.7334, 0.5146, 0.0045], ["Zr", 0.1609, 0.6187, 0.7735], ["Zr", 0.5157, 0.2776, 0.6489], ["O", 0.5769, 0.5943, 0.8979], ["O", 0.2999, 0.5041, 0.7504], ["O", 0.4633, 0.9764, 0.5972], ["O", 0.2918, 0.984, 0.9546], ["Zr", 0.918, 0.5888, 0.6861], ["Zr", 0.2488, 0.0994, 0.9065], ["O", 0.0904, 0.5368, 0.7145], ["Si", 0.1299, 0.6207, 0.9321], ["Si", 0.5561, 0.7425, 0.905], ["O", 0.2482, 0.9814, 0.8572], ["Zr", 0.2429, 0.4544, 0.6891], ["Si", 0.639, 0.6208, 0.5168], ["O", 0.2462, 0.5751, 0.6401], ["O", 0.7258, 0.6582, 0.6977], ["O", 0.6319, 0.6218, 0.9958], ["O", 0.6406, 0.062, 0.5391], ["O", 0.0718, 0.1322, 0.8853], ["Zr", 0.7155, 0.4639, 0.8976], ["O", 0.8712, 0.5203, 0.6262], ["O", 0.2752, 0.6379, 0.8229], ["Zr", 0.7777, 0.7695, 0.7506], ["Zr", 0.4002, 0.9156, 0.5398], ["Si", 0.5981, 0.7399, 0.6043], ["O", 0.4541, 0.3719, 0.5955], ["O", 0.6868, 0.8555, 0.6107], ["O", 0.2928, 0.5227, 0.5322], ["Zr", 0.4585, 0.0187, 0.8258], ["O", 0.4461, 0.9296, 0.4776], ["Zr", 0.2816, 0.7827, 0.8569], ["Zr", 0.9205, 0.7315, 0.8559], ["O", 0.3568, 0.1155, 0.7857], ["O", 0.6212, 0.3198, 0.8741], ["O", 0.903, 0.3968, 0.4545], ["O", 0.8724, 0.8737, 0.4546], ["O", 0.0069, 0.6136, 0.8119], ["O", 0.0667, 0.5232, 0.8998], ["O", 0.9198, 0.2322, 0.639], ["Zr", 0.4032, 0.9273, 0.6575], ["O", 0.7814, 0.1872, 0.723], ["Zr", 0.1039, 0.8431, 0.6955], ["O", 0.2475, 0.2934, 0.9025], ["O", 0.9087, 0.3929, 0.6965], ["O", 0.5314, 0.5558, 0.4867], ["O", 0.3809, 0.3905, 0.4552], ["Zr", 0.432, 0.3143, 0.8845], ["Si", 0.7477, 0.9462, 0.9012], ["O", 0.0422, 0.2082, 0.72], ["O", 0.2304, 0.252, 0.4883], ["O", 0.7248, 0.6971, 0.4831], ["O", 0.3918, 0.8639, 0.7944], ["Si", 0.1721, 0.693, 0.6228], ["O", 0.6574, 0.4136, 0.6674], ["O", 0.4198, 0.1335, 0.8776], ["O", 0.085, 0.8187, 0.8517], ["Si", 0.2536, 0.6636, 0.5377], ["O", 0.259, 0.9859, 0.6998], ["O", 0.5018, 0.2494, 0.5163], ["O", 0.1077, 0.0977, 0.6194], ["O", 0.419, 0.3619, 0.8237], ["O", 0.5773, 0.4863, 0.746], ["O", 0.2296, 0.2572, 0.5731], ["O", 0.8796, 0.8668, 0.9894], ["O", 0.549, 0.2549, 0.7223], ["Zr", 0.6722, 0.0411, 0.6025], ["O", 0.8138, 0.5709, 0.8579], ["O", 0.6029, 0.1043, 0.7949], ["O", 0.6691, 0.0363, 0.8703], ["O", 0.2851, 0.2846, 0.7257], ["Zr", 0.0337, 0.9995, 0.8426], ["O", 0.4286, 0.4408, 0.6796], ["O", 0.8534, 0.8149, 0.8083], ["O", 0.7657, 0.9531, 0.736], ["Si", 0.4756, 0.8093, 0.7547], ["O", 0.2385, 0.7023, 0.9125], ["O", 0.3567, 0.7512, 0.5591], ["O", 0.8366, 0.5278, 0.7545], ["O", 0.2308, 0.7359, 0.4918], ["O", 0.3616, 0.3949, 0.9917], ["Zr", 0.4299, 0.3734, 0.7599], ["O", 0.1797, 0.7802, 0.7487], ["Zr", 0.737, 0.1942, 0.8388], ["Zr", 0.0555, 0.3365, 0.8895], ["Si", 0.9974, 0.287, 0.6785], ["Si", 0.9619, 0.1278, 0.6044], ["O", 0.1404, 0.6805, 0.5718], ["Zr", 0.7271, 0.4429, 0.6038], ["Zr", 0.73, 0.379, 0.7295], ["O", 0.0434, 0.707, 0.6499], ["O", 0.6248, 0.5991, 0.6205], ["Zr", 0.9004, 0.4546, 0.8125], ["O", 0.4961, 0.929, 0.7209], ["O", 0.3397, 0.1766, 0.6444], ["O", 0.4663, 0.8214, 0.8732], ["O", 0.4984, 0.7696, 0.9528], ["O", 0.9799, 0.1789, 0.5561], ["O", 0.1365, 0.1303, 0.9829], ["O", 0.6635, 0.245, 0.608], ["Zr", 0.6225, 0.0792, 0.7273], ["O", 0.7425, 0.2554, 0.4933], ["O", 0.6959, 0.8035, 0.9012], ["Zr", 0.5496, 0.5924, 0.6863], ["O", 0.6071, 0.7773, 0.7755], ["O", 0.434, 0.7009, 0.7228], ["O", 0.8806, 0.0949, 0.815], ["O", 0.091, 0.5904, 0.4525], ["O", 0.1351, 0.3177, 0.6534], ["O", 0.9453, 0.7477, 0.7219], ["Zr", 0.3688, 0.3571, 0.5413], ["Zr", 0.2227, 0.1179, 0.7421], ["O", 0.2385, 0.8219, 0.6411], ["O", 0.8559, 0.028, 0.6068], ["O", 0.5022, 0.2689, 0.9471], ["O", 0.6044, 0.1049, 0.4566], ["O", 0.759, 0.3272, 0.7933], ["O", 0.4904, 0.762, 0.6421], ["O", 0.0184, 0.7129, 0.9491], ["O", 0.2451, 0.0026, 0.5405], ["O", 0.7054, 0.5136, 0.5437], ["O", 0.7733, 0.4638, 0.9574], ["O", 0.5698, 0.0782, 0.6618], ["O", 0.9954, 0.983, 0.6988], ["O", 0.1782, 0.552, 0.9746], ["O", 0.8572, 0.333, 0.8723], ["Si", 0.6213, 0.1701, 0.5038], ["O", 0.0002, 0.3034, 0.9524], ["Zr", 0.13, 0.1305, 0.5235], ["O", 0.0435, 0.0431, 0.4771], ["Zr", 0.9169, 0.0725, 0.7457], ["O", 0.8899, 0.9232, 0.8854], ["O", 0.0883, 0.0412, 0.7813], ["Si", 0.2106, 0.2078, 0.6223], ["O", 0.0539, 0.3642, 0.8247], ["O", 0.5852, 0.725, 0.5509], ["O", 0.7357, 0.0091, 0.9491]]}, "structure_after_r2scan_melt": {"lattice_angstrom": [[10.88, 0.0, 0.0], [0.0, 10.88, 0.0], [0.0, 0.0, 31.013]], "sites_fractional": [["Si", 0.9787, 0.9606, 0.436], ["Si", 0.2868, 0.2647, 0.4386], ["Si", 0.0022, 0.4992, 0.4286], ["Si", 0.2045, 0.6991, 0.4367], ["Si", 0.4951, 0.0036, 0.4339], ["Si", 0.7973, 0.2982, 0.4411], ["Si", 0.4831, 0.4813, 0.4374], ["Si", 0.7632, 0.7678, 0.4382], ["Si", 0.1357, 0.3663, 0.3938], ["Si", 0.3742, 0.1258, 0.3908], ["Si", 0.1199, 0.8585, 0.3918], ["Si", 0.3721, 0.6208, 0.3949], ["Si", 0.6361, 0.3802, 0.3974], ["Si", 0.8795, 0.1279, 0.4002], ["Si", 0.6233, 0.8754, 0.3954], ["Si", 0.8707, 0.6299, 0.392], ["Si", 0.0028, 0.2452, 0.3527], ["Si", 0.2447, 0.9965, 0.3507], ["Si", 0.9953, 0.7477, 0.3476], ["Si", 0.248, 0.4977, 0.3492], ["Si", 0.5076, 0.2536, 0.3507], ["Si", 0.7492, 0.0034, 0.3529], ["Si", 0.4994, 0.7529, 0.351], ["Si", 0.7464, 0.5026, 0.35], ["Si", 0.125, 0.125, 0.307], ["Si", 0.375, 0.375, 0.307], ["Si", 0.125, 0.625, 0.307], ["Si", 0.375, 0.875, 0.307], ["Si", 0.625, 0.125, 0.307], ["Si", 0.875, 0.375, 0.307], ["Si", 0.625, 0.625, 0.307], ["Si", 0.875, 0.875, 0.307], ["Si", 0.0, 0.0, 0.2631], ["Si", 0.25, 0.25, 0.2631], ["Si", 0.0, 0.5, 0.2631], ["Si", 0.25, 0.75, 0.2631], ["Si", 0.5, 0.0, 0.2631], ["Si", 0.75, 0.25, 0.2631], ["Si", 0.5, 0.5, 0.2631], ["Si", 0.75, 0.75, 0.2631], ["Si", 0.125, 0.375, 0.2193], ["Si", 0.375, 0.125, 0.2193], ["Si", 0.125, 0.875, 0.2193], ["Si", 0.375, 0.625, 0.2193], ["Si", 0.625, 0.375, 0.2193], ["Si", 0.875, 0.125, 0.2193], ["Si", 0.625, 0.875, 0.2193], ["Si", 0.875, 0.625, 0.2193], ["Si", 0.0, 0.25, 0.1754], ["Si", 0.25, 0.0, 0.1754], ["Si", 0.0, 0.75, 0.1754], ["Si", 0.25, 0.5, 0.1754], ["Si", 0.5, 0.25, 0.1754], ["Si", 0.75, 0.0, 0.1754], ["Si", 0.5, 0.75, 0.1754], ["Si", 0.75, 0.5, 0.1754], ["Si", 0.125, 0.125, 0.1316], ["Si", 0.375, 0.375, 0.1316], ["Si", 0.125, 0.625, 0.1316], ["Si", 0.375, 0.875, 0.1316], ["Si", 0.625, 0.125, 0.1316], ["Si", 0.875, 0.375, 0.1316], ["Si", 0.625, 0.625, 0.1316], ["Si", 0.875, 0.875, 0.1316], ["Si", 0.0003, 0.9985, 0.0884], ["Si", 0.2582, 0.2488, 0.0867], ["Si", 0.0002, 0.5029, 0.0854], ["Si", 0.2517, 0.7489, 0.0892], ["Si", 0.5004, 0.0047, 0.086], ["Si", 0.7521, 0.2457, 0.087], ["Si", 0.5014, 0.4983, 0.0905], ["Si", 0.7522, 0.7518, 0.0872], ["Si", 0.1385, 0.3839, 0.0426], ["Si", 0.3908, 0.1321, 0.0379], ["Si", 0.1304, 0.8762, 0.0459], ["Si", 0.3781, 0.6218, 0.0472], ["Si", 0.6286, 0.3774, 0.046], ["Si", 0.8881, 0.13, 0.0423], ["Si", 0.6188, 0.8729, 0.0429], ["Si", 0.8774, 0.6392, 0.0402], ["Si", 0.0412, 0.2287, 0.0044], ["Si", 0.2394, 0.016, 0.0032], ["Si", 0.9909, 0.7855, 0.998], ["Si", 0.2839, 0.4901, 0.9993], ["Si", 0.4956, 0.2905, 0.9956], ["Si", 0.8097, 0.0123, 0.9856], ["Si", 0.5212, 0.7202, 0.0042], ["Si", 0.7297, 0.5199, 0.0029], ["Zr", 0.8713, 0.8176, 0.6327], ["Zr", 0.1775, 0.1511, 0.6432], ["O", 0.7965, 0.4721, 0.8247], ["O", 0.2407, 0.935, 0.8182], ["O", 0.7368, 0.2628, 0.4875], ["O", 0.286, 0.934, 0.9617], ["Zr", 0.7545, 0.0757, 0.7074], ["Zr", 0.1369, 0.7862, 0.8266], ["O", 0.3437, 0.1461, 0.6819], ["Si", 0.1193, 0.6107, 0.9293], ["Si", 0.3907, 0.8752, 0.9313], ["O", 0.3419, 0.7953, 0.8915], ["Zr", 0.0361, 0.9619, 0.7109], ["Si", 0.5813, 0.6613, 0.5093], ["O", 0.2909, 0.4472, 0.5397], ["O", 0.3159, 0.4837, 0.7272], ["O", 0.6202, 0.6159, 0.9874], ["O", 0.2115, 0.7054, 0.6627], ["O", 0.5041, 0.6767, 0.8322], ["Zr", 0.6853, 0.3708, 0.9109], ["O", 0.8521, 0.1252, 0.5865], ["O", 0.8611, 0.9785, 0.6692], ["Zr", 0.8458, 0.2836, 0.8194], ["Zr", 0.2146, 0.8217, 0.6119], ["Si", 0.7286, 0.0409, 0.5783], ["O", 0.3329, 0.1791, 0.5976], ["O", 0.5398, 0.3845, 0.596], ["O", 0.6359, 0.6086, 0.5543], ["Zr", 0.6217, 0.0532, 0.8845], ["O", 0.405, 0.9439, 0.4707], ["Zr", 0.1443, 0.4754, 0.7896], ["Zr", 0.9225, 0.9998, 0.8912], ["O", 0.171, 0.0339, 0.7457], ["O", 0.5688, 0.269, 0.9497], ["O", 0.902, 0.4066, 0.4538], ["O", 0.8674, 0.87, 0.4532], ["O", 0.8957, 0.0429, 0.7515], ["O", 0.0519, 0.713, 0.9585], ["O", 0.6939, 0.0528, 0.5273], ["Zr", 0.201, 0.5325, 0.6764], ["O", 0.246, 0.6486, 0.7964], ["Zr", 0.6795, 0.4944, 0.6014], ["O", 0.8911, 0.1077, 0.8376], ["O", 0.0206, 0.1575, 0.6851], ["O", 0.5289, 0.5429, 0.4827], ["O", 0.3876, 0.3715, 0.4503], ["Zr", 0.4501, 0.6344, 0.8923], ["Si", 0.3491, 0.3569, 0.8586], ["O", 0.6146, 0.1001, 0.6048], ["O", 0.2582, 0.1991, 0.4851], ["O", 0.6939, 0.7145, 0.4809], ["O", 0.1485, 0.975, 0.6585], ["Si", 0.7117, 0.6246, 0.6819], ["O", 0.7432, 0.2553, 0.6925], ["O", 0.6852, 0.9509, 0.0038], ["O", 0.0389, 0.4888, 0.9204], ["Si", 0.3579, 0.8406, 0.5052], ["O", 0.4994, 0.3042, 0.7429], ["O", 0.581, 0.0173, 0.687], ["O", 0.0151, 0.1868, 0.5226], ["O", 0.1385, 0.3116, 0.7566], ["O", 0.318, 0.4036, 0.807], ["O", 0.0724, 0.5087, 0.5738], ["O", 0.7824, 0.0625, 0.9362], ["O", 0.1927, 0.3206, 0.6778], ["Zr", 0.461, 0.0654, 0.6372], ["O", 0.0105, 0.6149, 0.8082], ["O", 0.0994, 0.0698, 0.584], ["O", 0.7426, 0.9427, 0.8579], ["O", 0.2756, 0.4827, 0.6199], ["Zr", 0.515, 0.2251, 0.808], ["O", 0.7584, 0.9032, 0.5915], ["O", 0.6584, 0.2339, 0.8643], ["O", 0.5948, 0.5082, 0.7785], ["Si", 0.2881, 0.0155, 0.7773], ["O", 0.1201, 0.6644, 0.8804], ["O", 0.28, 0.9221, 0.5407], ["O", 0.0325, 0.3808, 0.8348], ["O", 0.2606, 0.754, 0.4808], ["O", 0.5215, 0.0607, 0.8319], ["Zr", 0.316, 0.2773, 0.7299], ["O", 0.6873, 0.9516, 0.7607], ["Zr", 0.056, 0.2882, 0.9007], ["Zr", 0.9378, 0.5424, 0.8652], ["Si", 0.2221, 0.5351, 0.5742], ["Si", 0.9879, 0.424, 0.6043], ["O", 0.6241, 0.5065, 0.6705], ["Zr", 0.4175, 0.5848, 0.7746], ["Zr", 0.0083, 0.3278, 0.7086], ["O", 0.8448, 0.4201, 0.5908], ["O", 0.0271, 0.8114, 0.6043], ["Zr", 0.9354, 0.6725, 0.7475], ["O", 0.7915, 0.7387, 0.789], ["O", 0.9592, 0.7797, 0.6952], ["O", 0.3977, 0.9403, 0.7539], ["O", 0.464, 0.7606, 0.9567], ["O", 0.0375, 0.2801, 0.6026], ["O", 0.1368, 0.1184, 0.989], ["O", 0.7954, 0.5614, 0.7201], ["Zr", 0.5485, 0.871, 0.728], ["O", 0.5131, 0.2233, 0.5209], ["O", 0.4946, 0.9769, 0.9215], ["Zr", 0.6874, 0.6203, 0.8274], ["O", 0.4657, 0.7064, 0.7355], ["O", 0.8662, 0.3401, 0.8872], ["O", 0.0191, 0.8369, 0.7717], ["O", 0.1017, 0.5963, 0.4517], ["O", 0.0666, 0.5355, 0.7307], ["O", 0.6726, 0.7614, 0.6924], ["Zr", 0.4059, 0.3162, 0.5608], ["Zr", 0.6838, 0.3832, 0.7338], ["O", 0.2342, 0.2978, 0.885], ["O", 0.2474, 0.6799, 0.5724], ["O", 0.3836, 0.3885, 0.983], ["O", 0.5938, 0.0996, 0.4537], ["O", 0.6051, 0.525, 0.889], ["O", 0.6907, 0.2452, 0.7817], ["O", 0.9835, 0.8686, 0.8526], ["O", 0.3825, 0.912, 0.6269], ["O", 0.7861, 0.6421, 0.636], ["O", 0.7727, 0.4483, 0.9603], ["O", 0.885, 0.3436, 0.7573], ["O", 0.0124, 0.4588, 0.6552], ["O", 0.2419, 0.57, 0.9566], ["O", 0.8115, 0.6625, 0.8745], ["Si", 0.6322, 0.1617, 0.4992], ["O", 0.9893, 0.2823, 0.9607], ["Zr", 0.1678, 0.0698, 0.5182], ["O", 0.072, 0.9811, 0.477], ["Zr", 0.8451, 0.9263, 0.7996], ["O", 0.341, 0.1579, 0.784], ["O", 0.91, 0.8989, 0.9747], ["Si", 0.9855, 0.1656, 0.572], ["O", 0.3474, 0.4987, 0.8802], ["O", 0.4761, 0.7634, 0.52], ["O", 0.0589, 0.1051, 0.9003]]}, "structure_after_r2scan": {"lattice_angstrom": [[10.88, 0.0, 0.0], [0.0, 10.88, 0.0], [0.0, 0.0, 31.013]], "sites_fractional": [["Si", 0.9758, 0.9612, 0.4364], ["Si", 0.2804, 0.2672, 0.4403], ["Si", 0.9976, 0.4993, 0.429], ["Si", 0.2013, 0.7001, 0.4378], ["Si", 0.492, 0.0024, 0.434], ["Si", 0.794, 0.2993, 0.4424], ["Si", 0.4772, 0.483, 0.438], ["Si", 0.7582, 0.7715, 0.4388], ["Si", 0.1299, 0.3654, 0.3948], ["Si", 0.3701, 0.1265, 0.392], ["Si", 0.1169, 0.859, 0.3933], ["Si", 0.3641, 0.6185, 0.395], ["Si", 0.6314, 0.3793, 0.3977], ["Si", 0.8775, 0.1294, 0.4007], ["Si", 0.6188, 0.8731, 0.3938], ["Si", 0.8646, 0.6293, 0.3931], ["Si", 0.0, 0.2442, 0.3517], ["Si", 0.244, 0.9946, 0.3513], ["Si", 0.9937, 0.7448, 0.3482], ["Si", 0.2473, 0.4943, 0.3497], ["Si", 0.5044, 0.252, 0.3516], ["Si", 0.7499, 0.0043, 0.3529], ["Si", 0.4943, 0.7454, 0.3514], ["Si", 0.7457, 0.5004, 0.35], ["Si", 0.125, 0.125, 0.307], ["Si", 0.375, 0.375, 0.307], ["Si", 0.125, 0.625, 0.307], ["Si", 0.375, 0.875, 0.307], ["Si", 0.625, 0.125, 0.307], ["Si", 0.875, 0.375, 0.307], ["Si", 0.625, 0.625, 0.307], ["Si", 0.875, 0.875, 0.307], ["Si", 0.0, 0.0, 0.2631], ["Si", 0.25, 0.25, 0.2631], ["Si", 0.0, 0.5, 0.2631], ["Si", 0.25, 0.75, 0.2631], ["Si", 0.5, 0.0, 0.2631], ["Si", 0.75, 0.25, 0.2631], ["Si", 0.5, 0.5, 0.2631], ["Si", 0.75, 0.75, 0.2631], ["Si", 0.125, 0.375, 0.2193], ["Si", 0.375, 0.125, 0.2193], ["Si", 0.125, 0.875, 0.2193], ["Si", 0.375, 0.625, 0.2193], ["Si", 0.625, 0.375, 0.2193], ["Si", 0.875, 0.125, 0.2193], ["Si", 0.625, 0.875, 0.2193], ["Si", 0.875, 0.625, 0.2193], ["Si", 0.0, 0.25, 0.1754], ["Si", 0.25, 0.0, 0.1754], ["Si", 0.0, 0.75, 0.1754], ["Si", 0.25, 0.5, 0.1754], ["Si", 0.5, 0.25, 0.1754], ["Si", 0.75, 0.0, 0.1754], ["Si", 0.5, 0.75, 0.1754], ["Si", 0.75, 0.5, 0.1754], ["Si", 0.125, 0.125, 0.1316], ["Si", 0.375, 0.375, 0.1316], ["Si", 0.125, 0.625, 0.1316], ["Si", 0.375, 0.875, 0.1316], ["Si", 0.625, 0.125, 0.1316], ["Si", 0.875, 0.375, 0.1316], ["Si", 0.625, 0.625, 0.1316], ["Si", 0.875, 0.875, 0.1316], ["Si", 0.9988, 0.9995, 0.0888], ["Si", 0.2567, 0.2508, 0.0864], ["Si", 0.0009, 0.504, 0.0854], ["Si", 0.2491, 0.7492, 0.0884], ["Si", 0.499, 0.004, 0.0867], ["Si", 0.7516, 0.2473, 0.0867], ["Si", 0.5009, 0.498, 0.09], ["Si", 0.7493, 0.7526, 0.0877], ["Si", 0.1347, 0.3808, 0.0427], ["Si", 0.3886, 0.1337, 0.0392], ["Si", 0.1269, 0.878, 0.0461], ["Si", 0.3738, 0.6198, 0.0471], ["Si", 0.6271, 0.3787, 0.046], ["Si", 0.8828, 0.1259, 0.0428], ["Si", 0.6154, 0.8708, 0.044], ["Si", 0.8756, 0.6366, 0.0415], ["Si", 0.0384, 0.2255, 0.0051], ["Si", 0.2388, 0.0162, 0.0044], ["Si", 0.9866, 0.7834, 0.9996], ["Si", 0.2812, 0.4858, 0.9995], ["Si", 0.4944, 0.2876, 0.9954], ["Si", 0.8043, 0.0052, 0.9859], ["Si", 0.5168, 0.718, 0.0051], ["Si", 0.729, 0.5225, 0.0034], ["Zr", 0.8558, 0.8182, 0.6359], ["Zr", 0.1677, 0.1502, 0.6463], ["O", 0.7857, 0.4658, 0.828], ["O", 0.2329, 0.9263, 0.8181], ["O", 0.7328, 0.2628, 0.4888], ["O", 0.2834, 0.937, 0.9622], ["Zr", 0.7434, 0.0792, 0.7121], ["Zr", 0.1296, 0.7793, 0.827], ["O", 0.3311, 0.146, 0.6844], ["Si", 0.1184, 0.6077, 0.9307], ["Si", 0.3883, 0.8777, 0.9322], ["O", 0.3362, 0.7962, 0.893], ["Zr", 0.0222, 0.9611, 0.7136], ["Si", 0.5783, 0.6629, 0.5108], ["O", 0.2919, 0.449, 0.5418], ["O", 0.3028, 0.4805, 0.7292], ["O", 0.6208, 0.6205, 0.9885], ["O", 0.2021, 0.7046, 0.6649], ["O", 0.4962, 0.6745, 0.834], ["Zr", 0.6809, 0.3722, 0.9115], ["O", 0.8426, 0.1234, 0.5894], ["O", 0.8459, 0.9786, 0.6736], ["Zr", 0.8348, 0.2785, 0.8207], ["Zr", 0.1991, 0.8214, 0.6155], ["Si", 0.7179, 0.0417, 0.5806], ["O", 0.3245, 0.1815, 0.6005], ["O", 0.5358, 0.3816, 0.5964], ["O", 0.6318, 0.6071, 0.5552], ["Zr", 0.6194, 0.0548, 0.8853], ["O", 0.4026, 0.939, 0.4701], ["Zr", 0.1324, 0.4694, 0.7906], ["Zr", 0.9176, 0.9946, 0.8936], ["O", 0.1619, 0.0315, 0.7471], ["O", 0.5708, 0.2635, 0.9503], ["O", 0.8992, 0.4049, 0.4541], ["O", 0.8643, 0.8706, 0.4531], ["O", 0.8885, 0.0443, 0.7545], ["O", 0.0522, 0.7083, 0.9609], ["O", 0.6863, 0.0546, 0.5298], ["Zr", 0.1901, 0.5303, 0.6781], ["O", 0.2379, 0.6404, 0.7987], ["Zr", 0.6736, 0.4952, 0.6026], ["O", 0.8799, 0.1036, 0.8394], ["O", 0.0109, 0.1553, 0.6882], ["O", 0.5224, 0.5496, 0.4825], ["O", 0.3811, 0.374, 0.4519], ["Zr", 0.4374, 0.6337, 0.8936], ["Si", 0.3427, 0.3526, 0.8581], ["O", 0.6033, 0.0991, 0.6068], ["O", 0.249, 0.2014, 0.4867], ["O", 0.6899, 0.722, 0.4824], ["O", 0.1392, 0.9706, 0.6619], ["Si", 0.7017, 0.6229, 0.6834], ["O", 0.7475, 0.2578, 0.6937], ["O", 0.6789, 0.9427, 0.0024], ["O", 0.0362, 0.4861, 0.922], ["Si", 0.3526, 0.8414, 0.5064], ["O", 0.4917, 0.3017, 0.742], ["O", 0.572, 0.0144, 0.6907], ["O", 0.0056, 0.1841, 0.5249], ["O", 0.1228, 0.3061, 0.7581], ["O", 0.3071, 0.3959, 0.8063], ["O", 0.0671, 0.5022, 0.5747], ["O", 0.7775, 0.0604, 0.9374], ["O", 0.1793, 0.3214, 0.681], ["Zr", 0.4509, 0.0622, 0.6403], ["O", 0.003, 0.6112, 0.8098], ["O", 0.0933, 0.0693, 0.5864], ["O", 0.737, 0.9338, 0.8614], ["O", 0.2648, 0.4805, 0.6224], ["Zr", 0.5106, 0.2192, 0.8078], ["O", 0.7459, 0.9016, 0.5935], ["O", 0.655, 0.2372, 0.8624], ["O", 0.5847, 0.4968, 0.7835], ["Si", 0.2798, 0.0083, 0.7773], ["O", 0.1151, 0.664, 0.8823], ["O", 0.2736, 0.9236, 0.5407], ["O", 0.0262, 0.3772, 0.8366], ["O", 0.2581, 0.7483, 0.4828], ["O", 0.518, 0.0578, 0.8333], ["Zr", 0.3037, 0.2774, 0.7322], ["O", 0.6789, 0.9515, 0.7641], ["Zr", 0.0512, 0.2851, 0.9014], ["Zr", 0.9327, 0.5378, 0.8672], ["Si", 0.2165, 0.5336, 0.5758], ["Si", 0.9793, 0.4232, 0.606], ["O", 0.6158, 0.5041, 0.6721], ["Zr", 0.4105, 0.5774, 0.7772], ["Zr", 0.9933, 0.3252, 0.7098], ["O", 0.8371, 0.4208, 0.5917], ["O", 0.0116, 0.8137, 0.6077], ["Zr", 0.9255, 0.6682, 0.7491], ["O", 0.7801, 0.7347, 0.7902], ["O", 0.9456, 0.7769, 0.6978], ["O", 0.3891, 0.9356, 0.7534], ["O", 0.4604, 0.7588, 0.9569], ["O", 0.0255, 0.277, 0.6058], ["O", 0.1385, 0.1197, 0.9902], ["O", 0.7821, 0.5608, 0.7229], ["Zr", 0.5432, 0.8667, 0.7317], ["O", 0.5092, 0.2265, 0.5218], ["O", 0.4931, 0.9763, 0.922], ["Zr", 0.6792, 0.6156, 0.8302], ["O", 0.466, 0.6982, 0.7388], ["O", 0.86, 0.3371, 0.8881], ["O", 0.0089, 0.8337, 0.7735], ["O", 0.0954, 0.5976, 0.4523], ["O", 0.0548, 0.531, 0.7324], ["O", 0.6641, 0.7625, 0.6925], ["Zr", 0.4022, 0.314, 0.563], ["Zr", 0.6738, 0.3815, 0.7345], ["O", 0.228, 0.2945, 0.8849], ["O", 0.2356, 0.6801, 0.5747], ["O", 0.3853, 0.3877, 0.9823], ["O", 0.5902, 0.0975, 0.4556], ["O", 0.5946, 0.5261, 0.8917], ["O", 0.6856, 0.2334, 0.7797], ["O", 0.9744, 0.8651, 0.854], ["O", 0.3663, 0.9142, 0.6281], ["O", 0.7777, 0.6377, 0.6375], ["O", 0.7692, 0.4523, 0.9599], ["O", 0.8735, 0.3509, 0.7595], ["O", 0.9997, 0.4608, 0.6567], ["O", 0.2458, 0.5681, 0.9553], ["O", 0.804, 0.6554, 0.8771], ["Si", 0.6273, 0.1621, 0.5006], ["O", 0.9862, 0.2801, 0.9612], ["Zr", 0.1598, 0.0721, 0.5196], ["O", 0.067, 0.9834, 0.4773], ["Zr", 0.8375, 0.9214, 0.8022], ["O", 0.3357, 0.1501, 0.7844], ["O", 0.9074, 0.895, 0.973], ["Si", 0.9769, 0.1631, 0.5744], ["O", 0.3424, 0.4955, 0.8777], ["O", 0.4726, 0.764, 0.5221], ["O", 0.0518, 0.102, 0.9024]]}, "definitions": "The barrier for holes is the channel's valence edge less the insulator's, and that for electrons is the insulator's conduction edge less the channel's. By our own rule, the glass's valence edge passes over one filled level for every 20 anions, which in oxides usually puts it 0.2 to 0.7 eV under the highest, and with nitrogen can put it further. Its conduction edge passes over up to as many empty levels that are spread over fewer than ten atoms.", "run_times": ["r²SCAN and HSE06 on the channel's crystal in our DFT code (8 atoms): 26 s on 16 vCPUs (Intel Xeon).", "melt, quench and vibrations of the glass with PET-MAD, 6 runs (102 atoms): 1,764 to 1,959 s each on 4 vCPUs (AMD EPYC).", "r²SCAN relaxation of the glass in our DFT code, 6 runs (102 atoms): 129 to 312 s each on 16 vCPUs (AMD EPYC, Intel Xeon).", "levels of the glass in our DFT code, once with HSE06 and twice with dielectric-dependent PBE0, 6 runs (102 atoms): 191 to 314 s each on 16 vCPUs (AMD EPYC, Intel Xeon).", "melt and quench of the insulator on the channel with PET-MAD, 4 runs (224 atoms): 877 to 1,184 s each on 16 vCPUs (AMD EPYC).", "r²SCAN dynamics of the stack in our DFT code, 156 runs (224 atoms): 461 to 2,457 s each on 16 vCPUs (AMD EPYC, Intel Xeon).", "r²SCAN relaxation of the stack in our DFT code, 8 runs (224 atoms): 127 to 211 s each on 16 vCPUs (AMD EPYC)."]}